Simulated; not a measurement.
{"formula": "BiTeI", "space_group": "P3m1", "property": "the electronic and static permittivities, Born charges and optical vibrations at Γ", "method": {"name": "the dielectric response, starting from the crystal as relaxed in B3LYP", "program": "our DFT code", "run_in": "B3LYP", "by_quantity": ["birefringence: B3LYP, of the electrons alone, at long wavelengths; in size", "refractive index: B3LYP, of the electrons alone, at long wavelengths"], "in_general": "Perturbation theory gives the electronic permittivity and, except in most magnets, the Born charges. Where it can't take the ground state's functional, another stands in. Harmonic vibrations give the ions' part. Against measurements, r²SCAN's electronic permittivity was typically 5% off (HSE06's 2%), at worst 31% high or 66% low, and the top frequency 3%. Across 120 crystals, r²SCAN's static permittivity was typically 4% off below 20, and 21% above. Our DFT code gives the electrons' response and force constants. A repeat uses VASP. Our own scripts take slopes where runs give only forces or Berry phases, impose symmetry and sum rules, find the modes, and apply Gonze and Lee's formulas.", "caveats": ["It is sometimes given in P3, a subgroup of this structure's P3m1."]}, "caution": "Some of these results are doubtful; see the notes after them.", "values": {"electronic_permittivity": 5.67, "static_permittivity": 21.5, "refractive_index": 2.381, "birefringence": 1.224, "lowest_optical_vibration_at_Γ_in_cm⁻¹": 48, "highest_vibration_at_Γ_without_the_longitudinal_shift_in_cm⁻¹": 145, "highest_vibration_at_Γ_with_the_longitudinal_shift_in_cm⁻¹": 146}, "structure": {"cell": {"a": 4.501, "c": 10.71}, "sites": [["Bi", "1a", 0, 0, 0], ["Te", "1b", "1/3", "2/3", 0.1558], ["I", "1c", "2/3", "1/3", 0.8059]], "relaxed_in": "B3LYP", "starting_structure": "a calculated one from the Materials Project"}, "notes_on_the_results": {"notes": ["Our DFT code calculated the response to a field and the vibrations at Γ by perturbation theory in B3LYP, for the relaxed crystal. The field's k-mesh was a little too coarse. So the response is corrected by two thirds of the change that r²SCAN shows from that mesh to a converged one, since HSE06's electronic permittivity changed by about that share in our tests. Uncorrected, its mean is 5.56.", "Electronic permittivity ε∞, with the ions held: 7.39 in the plane of a and b and 2.23 along c, with a mean of 5.67. Well below the gap and above the vibrations, the mean gives a refractive index of 2.381, and the birefringence is 1.224, with the lower index for a field along c.", "Born charges in e, as means over directions: Bi +4.03 (principal values +0.66, +5.71 and +5.71), Te −2.01 (principal values −2.94, −2.94 and −0.15), I −2.02 (principal values −2.78, −2.78 and −0.50). For a shift and a field along c they are +0.66, −0.15 and −0.50.", "Static permittivity, with the ions free and the cell held: 31.1 in the plane of a and b and 2.31 along c, with a mean of 21.5. Of the 15.9 that the ions add to the mean, 14.2 comes from the vibration at 48 cm⁻¹ (kinetic energy 63% I and 37% Bi) and 1.62 from that at 101 cm⁻¹ (72% Te, 18% Bi and 10% I). The polar vibrations' mean frequency, weighted by what each adds and taken over inverse squares, is 50 cm⁻¹.", "Optical vibrations at Γ, without the longitudinal shift, in cm⁻¹: 48* (×2), 97*, 101* (×2), 145*. Those marked * are infrared-active. The lowest one's kinetic energy is 63% I and 37% Bi, and the highest one's 49% Bi and 46% Te. With the field that a long polar wave brings, the highest frequency in any direction is 146 cm⁻¹."], "on_the_method": {"caveats": ["Our DFT code calculated the response to a field and the vibrations at Γ by perturbation theory in B3LYP, for the relaxed crystal. The field's k-mesh was a little too coarse. So the response is corrected by two thirds of the change that r²SCAN shows from that mesh to a converged one, since HSE06's electronic permittivity changed by about that share in our tests.", "Its layers, chains or molecules are all but unbound in this functional, so its volume probably depends on where the relaxation stopped."]}}, "run_times": {"this_calculation": ["Our DFT code, B3LYP DFPT Γ-point phonons with their ground state (3 atoms, 72 k-points): 3.7 min on 32 vCPUs (Intel Xeon).", "Our DFT code, B3LYP single point (3 atoms, 36 k-points): 13 s on 16 vCPUs (Intel Xeon).", "Our DFT code, B3LYP DFPT permittivity and Born charges with their ground state (3 atoms, 36 k-points): 2.4 min on 16 vCPUs (Intel Xeon).", "Our DFT code, r²SCAN DFPT permittivity and Born charges with their ground state, 2 runs (3 atoms): 29 s (36 k-points) and 2.2 min (72 k-points, 256-point k-mesh for the field's response in a reduced basis) on 4 vCPUs (Intel Xeon).", "Together these used 2.8 vCPU-hours."]}}